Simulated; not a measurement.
{"formula": "Li2HgPdBr6", "space_group": "P1", "property": "orbital make-up of the electronic states", "method": {"name": "r²SCAN+rVV10, with Löwdin's projections of the states", "program": "our DFT code", "known_error": "In our tests on 61 crystals, our DFT code and VASP agreed within 0.05 eV on a centre and 1 point on a share nine times in ten, but another choice of orbitals often changes a share by 10 to 60% of itself, and typically moves a centre by 0.1 eV, or by 0.3 for an early metal's d and 0.7 for a metal's p."}, "notes": ["Our DFT code projects the states on free atoms' orbitals, made orthogonal by Löwdin's method, and our own script averages over energy, so counts and shares are approximate.", "A shell's centre is the mean energy of the middle 80% of its filled states, over all its element's atoms, and its marks are the means around their 10% and 90% points. Its count includes its share of the bonds, so a formally empty shell has one too.", "Energies are from the valence-band top, and states are counted down to −12 eV, or −17 for Hg 5d and Br 4p. A shell may have gaps between its marks, so its centre is a mean and needn't be a level. Weight in a distant band can pull a mark far out, and the centre too.", "The shares of the highest filled and the lowest empty state are means over any states that are degenerate with them. Those within 0.3 eV can differ, since a flatter band nearby can outweigh that state.", "The rest of the states lies in shells that aren't named, such as most elements' outer s, or in no orbital, as between the atoms. Most metals' empty p shells aren't projected on, so their neighbours' counts and shares take in part of that weight.", "These states are calculated without spin–orbit coupling, which would split Br 4p and Hg 5d.", "The remaining notes are on the crystal's structure and ground state.", "In our tests on compounds of Rh, Ir, Pd, Pt or Au with oxygen or a halogen, the gap in r²SCAN+rVV10 was typically 30 to 50% narrower than HSE06's, which may itself be too wide."], "caution": "The crystal's structure or ground state is in some doubt; see the notes after the results.", "values": {"filled_shells": {"Hg 5d": {"electrons_per_atom": 9.9, "centre_eV": -6.28, "lower_mark_eV": -6.9, "upper_mark_eV": -5.1}, "Pd 4d": {"electrons_per_atom": 8.9, "centre_eV": -1.68, "lower_mark_eV": -4.1, "upper_mark_eV": -0.2}, "Br 4p": {"electrons_per_atom": 5.5, "centre_eV": -2.27, "lower_mark_eV": -4.2, "upper_mark_eV": -0.7}}, "shares_within_0.3_eV_of_the_valence_band_top_percent": {"Pd 4d": 56, "Br 4p": 38, "Hg 5d": 1, "the rest": 6}, "shares_within_0.3_eV_of_the_conduction_band_bottom_percent": {"Br 4p": 52, "Pd 4d": 39, "Hg 5d": 1, "the rest": 7}, "shares_of_the_highest_filled_state_percent": {"Pd 4d": 50, "Br 4p": 38, "Hg 5d": 2, "the rest": 10}, "shares_of_the_lowest_empty_state_percent": {"Br 4p": 51, "Pd 4d": 36, "Hg 5d": 1, "the rest": 12}}, "structure": {"cell": {"a": 6.543, "b": 7.152, "c": 6.806, "alpha": 70.81, "beta": 67.91, "gamma": 64.57}, "sites": [["Li", "1a", 0, 0, 0], ["Li", "1a", 0.4136, 0.4998, 0.5743], ["Hg", "1a", 0.2945, 0.0647, 0.3503], ["Pd", "1a", 0.7921, 0.5486, 0.8483], ["Br", "1a", 0.0805, 0.8239, 0.3963], ["Br", "1a", 0.1721, 0.3119, -0.0843], ["Br", "1a", 0.4132, 0.7724, 0.7647], ["Br", "1a", 0.5375, 0.2844, 0.2728], ["Br", "1a", 0.7433, 0.7733, 0.0807], ["Br", "1a", 0.833, 0.2986, 0.648]], "relaxed_in": "r²SCAN+rVV10", "starting_structure": "a calculated one from the Alexandria database"}, "ground_state": {"method": "r²SCAN+rVV10", "program": "our DFT code", "energy_above_hull_meV_per_atom": 48, "magnetic_order": "none"}, "notes_on_the_results": {"notes": ["The remaining notes are on the crystal's structure and ground state.", "The crystal's relaxation moved far from the starting structure."]}, "run_times": {"this_property": ["Our DFT code, r²SCAN+rVV10 single point with density of states (10 atoms, 80 k-points, 810-point k-mesh for the density of states): 81 s on 16 vCPUs (Intel Xeon)."]}}